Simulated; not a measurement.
{"formula": "BaSiF6", "space_group": "R-3m", "property": "phonon spectrum", "method": {"name": "harmonic phonons by finite displacements in r²SCAN", "program": "Our DFT code for the forces and phonopy 4.13 for the interpolation, with our own scripts for the force constants and sums", "known_error": "In our tests of r²SCAN, 11 of 136 crystals with a measured structure had an imaginary mode, and in 7 crystals whose lowest mode was at 20i to 73i cm⁻¹, VASP's lay within 9 cm⁻¹ of it."}, "notes": ["The force constants are from frozen waves at 8 distinct wavevectors, on a superlattice that is at least 13 Å across.", "The LO–TO splitting is from Born charges and ε∞ found by perturbation theory in our DFT code with r²SCAN.", "The optical frequencies at Γ are without the shift of the longitudinal modes.", "The zone's boundary is listed only where a wave doubles the cell.", "The dispersion's lines are in the reciprocal axes of the conventional cell, and run from Γ up to the wave that doubles the primitive cell. A point with * is interpolated, which is least sure for the lowest branches, and can make a real mode imaginary. At ζ = 0 the longitudinal modes have their shift for that direction.", "A negative frequency is an imaginary one.", "Wavevectors q are in the reciprocal axes of the conventional cell. After ≡ comes the shortest equivalent one.", "The remaining notes are on the crystal's structure and ground state.", "The gap of a halide in r²SCAN is typically 25 to 35% too narrow, by our tests."], "caution": "Some of these results are doubtful; see the notes after them.", "values": {"has_imaginary_modes": true, "most_imaginary_frequency_cm-1": -24, "most_imaginary_at": "Γ", "highest_frequency_cm-1": 823, "optical_frequencies_at_gamma_cm-1": [-24, 110, 110, 134, 134, 139, 280, 283, 283, 401, 401, 403, 455, 455, 483, 483, 495, 666, 703, 703, 715], "highest_longitudinal_frequency_at_gamma_cm-1": 823, "frequencies_at_zone_boundary_cm-1": {"q = (0, 1/2, 1)": [58, 79, 93, 102, 103, 130, 131, 140, 147, 242, 278, 281, 378, 398, 413, 457, 471, 476, 503, 518, 660, 690, 744, 752], "q = (1/2, 0, 1/2)": [63, 82, 86, 88, 112, 113, 134, 141, 152, 260, 286, 287, 388, 403, 403, 453, 467, 475, 477, 507, 662, 703, 710, 819], "q = (0, 0, 3/2) ≡ (0, 1, 1/2)": [98, 98, 106, 106, 112, 116, 143, 143, 160, 224, 278, 278, 381, 381, 406, 470, 470, 503, 503, 516, 659, 710, 710, 739]}, "dispersion_cm-1": {"(ζ, 0, 0)": {"ζ = 0": [-24, 0, 0, 0, 110, 134, 134, 139, 172, 280, 283, 285, 401, 401, 403, 455, 466, 483, 483, 495, 666, 703, 715, 808], "ζ = 3/8*": [38, 54, 77, 86, 99, 119, 137, 139, 156, 265, 282, 283, 394, 399, 407, 457, 467, 481, 489, 498, 663, 700, 727, 790], "ζ = 3/4": [61, 82, 95, 98, 113, 122, 139, 140, 141, 247, 280, 280, 383, 392, 413, 462, 472, 481, 491, 503, 660, 706, 737, 760], "ζ = 9/8*": [66, 82, 82, 108, 113, 127, 138, 141, 143, 245, 278, 279, 383, 389, 415, 465, 470, 480, 491, 504, 660, 712, 734, 757], "ζ = 3/2": [58, 79, 93, 102, 103, 130, 131, 140, 147, 242, 278, 281, 378, 398, 413, 457, 471, 476, 503, 518, 660, 690, 744, 752]}, "(ζ, ζ, 0)": {"ζ = 0": [-24, 0, 0, 0, 110, 134, 134, 139, 172, 280, 283, 285, 401, 401, 403, 455, 466, 483, 483, 495, 666, 703, 715, 808], "ζ = 1/6*": [30, 41, 59, 71, 102, 128, 132, 139, 163, 271, 282, 284, 395, 401, 405, 456, 467, 478, 490, 497, 664, 700, 723, 798], "ζ = 1/4": [42, 57, 87, 96, 97, 122, 128, 140, 155, 261, 281, 284, 390, 401, 408, 456, 470, 474, 497, 499, 663, 697, 730, 785], "ζ = 1/3*": [50, 69, 92, 105, 108, 121, 124, 140, 149, 252, 280, 283, 384, 399, 410, 457, 472, 473, 501, 506, 661, 694, 737, 770], "ζ = 1/2": [58, 79, 93, 102, 103, 130, 131, 140, 147, 242, 278, 281, 378, 398, 413, 457, 471, 476, 503, 518, 660, 690, 744, 752]}, "(0, 0, ζ)": {"ζ = 0": [-24, 0, 0, 0, 110, 110, 134, 134, 209, 280, 283, 283, 401, 401, 403, 455, 455, 483, 483, 510, 666, 703, 703, 823], "ζ = 3/8*": [34, 34, 46, 90, 113, 113, 130, 130, 179, 275, 285, 285, 397, 397, 403, 458, 458, 477, 477, 511, 664, 714, 714, 811], "ζ = 3/4*": [63, 63, 97, 105, 117, 117, 133, 133, 138, 260, 282, 282, 390, 390, 411, 464, 464, 475, 475, 505, 661, 726, 726, 780], "ζ = 9/8*": [68, 88, 88, 110, 110, 138, 139, 142, 142, 238, 278, 278, 384, 384, 414, 469, 469, 491, 491, 507, 659, 719, 719, 750], "ζ = 3/2": [98, 98, 106, 106, 112, 116, 143, 143, 160, 224, 278, 278, 381, 381, 406, 470, 470, 503, 503, 516, 659, 710, 710, 739]}}, "density_of_states": {"bin_width_cm-1": 50, "percent_of_modes": [1, 13, 22, 2, 2, 11, 0, 8, 5, 16, 5, 0, 0, 5, 8, 3, 1], "percent_imaginary": "<0.1"}, "mean_frequency_cm-1": null, "zero_point_energy_meV_per_atom": null, "vibrational_entropy_J_per_K_mol_atoms": null, "isochoric_heat_capacity_J_per_K_mol_atoms": null}, "structure": {"cell": {"a": 7.199, "c": 6.981}, "sites": [["Ba", "3a", 0, 0, 0], ["Si", "3b", 0, 0, 0.5], ["F", "18h", 0.1099, 0.8901, 0.643]], "relaxed_in": "r²SCAN", "starting_structure": "a measured one from the Crystallography Open Database"}, "ground_state": {"method": "r²SCAN", "program": "our DFT code", "energy_above_hull_meV_per_atom": 0, "magnetic_order": "none"}, "notes_on_the_results": {"notes": ["There are imaginary modes at 1 of the 8 wavevectors that were calculated. The lowest calculated mode is 24i cm⁻¹ at Γ. It has 100% of its kinetic energy on F, and moves the atoms mostly perpendicular to c. F moves furthest. So the crystal would probably distort at 0 K, unless zero-point motion prevents it. Heat can make such a structure stable, which harmonic phonons can't show.", "The sums over the modes don't count as values, since they need every mode to be real. With every imaginary mode taken as a real one of the same size, the sums over the zone give a mean frequency of 344 cm⁻¹, a zero-point energy of 64.0 meV per atom, and at 298 K an entropy of 22.5 and a heat capacity of 19.2 J/(K·mol of atoms). The lowest gap in the spectrum runs from 209 to 224 cm⁻¹."]}, "run_times": {"this_property": ["Our DFT code, r²SCAN single point, 28 runs: from 9 s (8 atoms, 128 k-points) to 25 s (16 atoms, 64 k-points) on 4 vCPUs (AMD EPYC), summing to 9.1 min.", "Our DFT code, r²SCAN single point, 27 runs (32 atoms, 32 k-points): 11 to 17 s each on 16 vCPUs (AMD EPYC), summing to 5.9 min.", "Our DFT code, r²SCAN DFPT permittivity and Born charges with their ground state (8 atoms, 100 k-points, further k-points of its own for the field's response): 15 s on 4 vCPUs (AMD EPYC).", "phonopy, phonon spectrum and thermal properties from given force constants (8 atoms): 2 s on 4 vCPUs (Intel Xeon).", "phonopy, phonon density of states from given force constants (8 atoms): 2 s on 4 vCPUs (Intel Xeon).", "phonopy, phonon dispersion from given force constants (8 atoms): 1 s on 4 vCPUs (Intel Xeon).", "Together these used 2.2 vCPU-hours."]}}